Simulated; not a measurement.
{"formula": "FeCo3Al4", "space_group": "P4/mmm", "property": "plasma frequency and Fermi velocity", "method": {"name": "r²SCAN", "program": "The DFT code and BoltzTraP2 26.3.1", "known_error": "In our tests on 28 metals, its plasma frequencies missed the measured ones by 13% in the median and were mostly too high, most of all in the magnets Fe and FeSn, at 1.7 and 2.6 times the measured."}, "notes": ["BoltzTraP2 interpolated the bands from 126 irreducible k-points. The sums over the Fermi surface are at 300 K, without spin–orbit coupling. The plasma frequency is Drude's, unscreened. All electrons are taken to have one mean free path λ, which isn't calculated. Correlations that make electrons heavier are left out.", "These are the figures of the magnetic order that is given, and can change much with that order.", "The remaining notes are on the crystal's structure and ground state.", "r²SCAN puts the magnetic metals Cr, Fe and Co too low in energy beside many of their compounds, so one that has been made can seem unstable, most of all where that element is among its competing phases.", "r²SCAN can give a metal moments that are too large, or that the real one lacks, and can choose the wrong order."], "values": {"plasma_frequency_eV": 3.3, "rms_fermi_velocity_1e5_m_per_s": 4.67, "resistivity_times_mean_free_path_1e-16_ohm_m2": 22.7, "lowest_plasma_frequency_eV": 3.24, "highest_plasma_frequency_eV": 3.43, "resistivity_times_mean_free_path_along_best_axis_1e-16_ohm_m2": 22.5, "resistivity_times_mean_free_path_along_worst_axis_1e-16_ohm_m2": 23.3}, "structure": {"cell": {"a": 2.796, "c": 11.934}, "sites": [["Fe", "1a", 0, 0, 0], ["Co", "1b", 0, 0, 0.5], ["Co", "2g", 0, 0, 0.2575], ["Al", "2h", 0.5, 0.5, 0.1355], ["Al", "2h", 0.5, 0.5, 0.3783]], "relaxed_in": "r²SCAN", "starting_structure": "a calculated one from the Alexandria database"}, "ground_state": {"method": "r²SCAN", "program": "dft", "energy_above_hull_meV_per_atom": 9, "magnetic_order": "antiferromagnetic"}, "notes_on_the_results": {"notes": ["The plasma frequency is 3.24 eV in the ab plane and 3.43 along c, with a root mean square of 3.30. On their own k-mesh, these sums have 0.22 states per eV and atom at the Fermi level.", "The resistivity times λ is 22.5 × 10⁻¹⁶ Ω m² in the ab plane and 23.3 along c, with a harmonic mean of 22.7."]}, "run_times": {"this_property": ["r²SCAN single point with band energies, 3 runs (16 atoms, 486 k-points, spin-polarised): from 13 s (bands at 56 k-points) to 34 s (bands at 320 k-points) on 16 vCPUs (AMD EPYC), summing to 70 s.", "BoltzTraP2, band interpolation and Boltzmann transport, 2 runs (16 atoms, 18 bands): 8 s (56 irreducible k-points) and 9 s (126 irreducible k-points) on 4 vCPUs (AMD EPYC).", "Together these used 20 vCPU-minutes."]}}